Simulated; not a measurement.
{"material": "amorphous SiO₂/largely crystalline HfO₂ with an oxide layer of 75% Ge and 25% Sc", "family": "dipole layers between amorphous silica and largely crystalline hafnia", "design": {"dopant": "Ge", "codopant": "Sc", "share": 25}, "added_cations_1e14_per_cm2": {"Ge": 5.44, "Sc": 1.81}, "method": "Learned potentials made this structure. NEP89 quenched the two films, and PET-MAD relaxed them, and then, with every mass set to 25 u, melted the middle of the stack at 5000 K, held it at 3200 K for 4.5 ps, cooled it to 1400 K in 9 ps and then to 100 K, and relaxed it. r²SCAN at 500 eV (PAW, Γ point, dipole correction) then relaxed it for up to 12 steps, towards 0.12 eV/Å. Atoms tagged 0 stayed where the potentials put them, and those tagged 2 moved as one body. The undoped stacks' and crystalline oxides' values were calculated beforehand in the DFT code, with the same PAW files. A threshold shift is the vacuum step of a blank, which is the same stack with a layer of HfO₂, less this stack's.", "check_against_measurements": "This method missed its check: for six elements, differences between mean shifts were 0.32 V off, where 0.25 was allowed and predicting no change gives 0.44. That supports a large change's direction, and not its size. The other quantities are unchecked. No measured shift was compared for Ge. Measured with Sc alone, in other stacks: −0.05 V for a whole film of its oxide, with fixed charge taken out (Adachi et al., ECS Transactions 11(4), 157, 2007).", "limits": "There is no silicon channel, gate metal or fixed charge, and the layer was put at the interface by hand. The potentials have no explicit long-range electrostatics. PET-MAD's energies favour large dipoles more than r²SCAN's do, so it probably exaggerates differences between layers. The slab's free faces can set its gap. The melt's height is fixed by an assumed volume for each oxide, which the added thickness mostly repeats.", "note": "This is one small glass. Its step scatters from glass to glass by 0.6 to 1.2 V, depending on the layer, so only the mean of many is a prediction. A state's shares are as the DFT code divides it among the atoms, and another division would give other shares.", "zero_of_the_shifts": "The blank only adds HfO₂ to HfO₂, which should shift nothing, yet its vacuum step lies 0.26 ± 0.05 V from that of the stack with no layer, for an unknown cause. So the zero of these shifts is unsure by about that much, and those from the blank were mostly more negative than the measured ones. This layer's mean shift is negative from the blank and positive from the stack with no layer, so the calculation doesn't show which way it moves a threshold.", "threshold_shift_of_all_cells_V": {"mean": -0.176, "standard_error": 0.079, "cells": 125, "mean_from_the_stack_with_no_layer": 0.093}, "r2SCAN": {"vacuum_step_hafnia_less_silica_eV": -0.462, "slab_gap_eV": 3.929, "highest_filled_state_shares": {"Si": 0.0, "O": 0.95, "Hf": 0.04, "Sc": 0.0, "Ge": 0.01}, "lowest_empty_state_shares": {"Si": 0.06, "O": 0.47, "Hf": 0.05, "Sc": 0.29, "Ge": 0.12}, "threshold_shift_V": -1.379, "largest_force_left_eV_per_angstrom": 0.089, "dopants": {"Ge": {"effective_coordination_number": 4.04, "oxygen_bond_angstrom": 1.76, "share_of_its_oxygens_on_Si": 0.23, "share_of_its_oxygens_on_Hf": 0.59}, "Sc": {"effective_coordination_number": 4.11, "oxygen_bond_angstrom": 2.032, "share_of_its_oxygens_on_Si": 0.38, "share_of_its_oxygens_on_Hf": 0.38}}, "Si_O_Si_bridges": 42, "oxygens_on_one_Si": 12, "O_O_bonds": 0}, "structure_from_the_learned_potentials": {"cell_angstrom": [10.5, 10.5, 29.0], "elements": "Si O O O O Si Si O O O Si O Si O O Si Si O Si Si O O O O O O O Si O O Si O O O O O O O Si O Si Si O O Si O Si O O O O Si O O O O Si O O O Si O O Si O O Si O O Si Si Si O O O O Hf O O Hf Hf O O O O O Hf O O O O O Hf O O O Hf O O O O O O Hf O O Hf Hf Hf O O O O O Hf O O Hf Hf Hf O O Hf O O Hf O O O O Hf Hf O O Hf O Hf O Hf Hf O Hf Hf O Sc Ge O O O O O O O O Ge Ge Ge Ge O O Sc O O O Ge O O", "tags": "11111010010010001101010101001101001111001001101010010010000111100101101111211121121112111212112221221111212212122111111222222121212211222212222211111111111111111111111", "positions_angstrom": [[7.183, 2.672, 15.405], [5.602, 9.905, 13.941], [2.408, 8.688, 10.871], [8.557, 1.896, 15.688], [7.077, 2.827, 13.796], [1.683, 9.349, 5.891], [9.113, 6.96, 9.521], [3.358, 4.165, 8.487], [4.925, 0.256, 5.648], [8.364, 8.317, 9.965], [9.61, 0.079, 6.075], [5.833, 0.377, 8.115], [1.74, 1.659, 13.234], [0.012, 7.313, 8.767], [5.95, 8.423, 5.319], [5.747, 9.278, 8.385], [8.028, 2.027, 9.958], [8.885, 3.207, 10.662], [7.364, 8.308, 6.163], [5.01, 1.969, 10.913], [2.105, 6.207, 7.734], [10.448, 4.446, 12.319], [8.967, 1.576, 5.897], [7.069, 4.132, 16.18], [4.511, 8.769, 7.44], [5.139, 8.868, 9.814], [7.072, 8.589, 7.746], [4.584, 9.181, 5.846], [8.536, 0.551, 10.4], [0.311, 1.835, 13.997], [1.116, 0.447, 8.196], [4.966, 3.238, 11.97], [8.209, 4.13, 6.587], [3.106, 8.949, 5.168], [3.265, 5.825, 15.942], [2.464, 5.409, 12.72], [6.452, 2.19, 10.219], [7.27, 9.439, 11.978], [8.014, 2.541, 6.819], [8.266, 6.064, 8.488], [5.486, 9.008, 15.293], [0.682, 6.831, 7.363], [0.907, 7.991, 6.284], [10.167, 9.315, 11.427], [5.68, 9.648, 12.343], [1.533, 2.036, 8.181], [8.587, 9.545, 10.996], [8.243, 2.182, 8.391], [1.689, 4.891, 10.254], [2.145, 10.183, 7.203], [6.48, 2.259, 6.412], [1.203, 9.777, 11.118], [10.131, 0.107, 7.633], [10.202, 5.732, 6.707], [5.927, 1.759, 15.85], [7.892, 6.78, 5.994], [8.597, 5.654, 6.938], [3.987, 2.076, 7.221], [8.492, 9.428, 5.756], [9.356, 5.991, 10.756], [1.529, 4.434, 11.855], [3.653, 6.628, 9.851], [7.578, 4.875, 12.168], [5.31, 1.259, 6.852], [0.48, 10.253, 5.197], [3.768, 2.006, 9.837], [3.064, 2.584, 8.419], [1.192, 0.107, 9.755], [4.679, 8.272, 12.075], [2.675, 5.5, 9.054], [3.911, 8.069, 10.597], [9.04, 4.594, 11.505], [3.662, 10.352, 20.197], [5.717, 9.894, 18.472], [1.968, 9.201, 22.018], [9.219, 0.512, 18.039], [6.563, 6.435, 15.77], [1.854, 10.244, 18.294], [8.966, 9.201, 22.017], [3.69, 9.386, 18.258], [2.06, 6.608, 19.663], [3.718, 8.874, 23.831], [2.321, 7.979, 14.72], [3.33, 3.173, 16.368], [0.404, 0.17, 16.043], [1.964, 1.228, 21.817], [0.066, 4.148, 18.334], [0.254, 5.392, 20.134], [3.652, 5.442, 20.287], [5.467, 3.949, 22.017], [6.422, 2.605, 18.865], [8.968, 3.952, 22.02], [5.385, 6.368, 19.674], [0.57, 2.578, 19.539], [3.717, 1.182, 23.771], [0.216, 6.434, 23.782], [3.719, 10.313, 22.3], [2.434, 7.688, 17.687], [7.217, 6.432, 23.776], [1.968, 3.952, 22.015], [10.08, 8.279, 13.879], [7.429, 0.171, 20.162], [5.021, 7.508, 14.857], [5.187, 1.377, 19.643], [0.22, 3.623, 23.83], [8.648, 8.542, 18.451], [5.467, 7.728, 23.407], [0.216, 10.315, 22.301], [7.182, 4.32, 18.251], [7.216, 3.623, 23.832], [3.634, 2.512, 20.053], [0.216, 8.876, 23.83], [8.965, 1.229, 21.82], [0.179, 0.088, 20.176], [4.047, 1.391, 15.999], [1.991, 5.086, 18.183], [6.829, 8.524, 16.024], [9.186, 1.473, 19.707], [9.04, 6.83, 19.67], [8.966, 7.729, 23.408], [8.968, 6.48, 21.823], [3.718, 6.432, 23.779], [5.466, 2.477, 23.406], [5.465, 1.228, 21.82], [0.217, 1.182, 23.773], [2.119, 1.293, 19.719], [7.215, 8.874, 23.831], [0.344, 7.838, 19.427], [5.465, 6.476, 21.823], [3.873, 1.063, 17.98], [8.967, 2.477, 23.406], [1.966, 7.73, 23.411], [7.171, 5.238, 20.123], [0.601, 5.913, 15.556], [0.218, 5.067, 22.308], [5.468, 9.199, 22.015], [3.718, 5.066, 22.306], [7.218, 1.181, 23.778], [10.496, 9.516, 18.049], [7.218, 5.064, 22.305], [1.966, 6.48, 21.826], [1.967, 2.477, 23.403], [7.218, 10.315, 22.304], [3.717, 3.623, 23.831], [0.959, 9.469, 14.49], [1.862, 7.033, 16.166], [4.296, 9.716, 16.189], [0.388, 3.071, 16.686], [4.892, 4.776, 18.197], [1.576, 0.131, 12.488], [5.043, 0.491, 11.644], [5.465, 5.223, 14.0], [8.816, 3.21, 18.745], [8.346, 6.345, 15.018], [10.288, 1.79, 15.707], [6.216, 4.058, 12.929], [3.454, 4.607, 17.266], [7.176, 9.236, 19.116], [9.086, 5.593, 18.107], [2.884, 1.298, 14.313], [3.671, 6.326, 13.929], [0.167, 8.192, 16.41], [1.966, 2.844, 12.154], [6.992, 7.787, 20.084], [9.851, 7.117, 15.145], [6.531, 6.405, 17.746], [3.962, 7.799, 19.517]]}, "structure_after_r2SCAN": {"cell_angstrom": [10.5, 10.5, 29.0], "elements": "Si O O O O Si Si O O O Si O Si O O Si Si O Si Si O O O O O O O Si O O Si O O O O O O O Si O Si Si O O Si O Si O O O O Si O O O O Si O O O Si O O Si O O Si O O Si Si Si O O O O Hf O O Hf Hf O O O O O Hf O O O O O Hf O O O Hf O O O O O O Hf O O Hf Hf Hf O O O O O Hf O O Hf Hf Hf O O Hf O O Hf O O O O Hf Hf O O Hf O Hf O Hf Hf O Hf Hf O Sc Ge O O O O O O O O Ge Ge Ge Ge O O Sc O O O Ge O O", "tags": "11111010010010001101010101001101001111001001101010010010000111100101101111211121121112111212112221221111212212122111111222222121212211222212222211111111111111111111111", "positions_angstrom": [[7.197, 2.467, 15.286], [5.629, 9.812, 13.919], [2.399, 8.624, 10.816], [8.532, 1.626, 15.562], [7.115, 2.654, 13.671], [1.683, 9.349, 5.891], [9.126, 6.92, 9.536], [3.358, 4.165, 8.487], [4.925, 0.256, 5.648], [8.334, 8.248, 9.975], [9.61, 0.079, 6.075], [5.833, 0.377, 8.115], [1.718, 1.554, 13.178], [0.012, 7.313, 8.767], [5.95, 8.423, 5.319], [5.747, 9.278, 8.385], [8.047, 1.974, 9.954], [8.929, 3.128, 10.66], [7.364, 8.308, 6.163], [5.014, 1.925, 10.9], [2.105, 6.207, 7.734], [10.483, 4.379, 12.298], [8.967, 1.576, 5.897], [7.135, 3.922, 16.064], [4.511, 8.769, 7.44], [5.136, 8.855, 9.801], [7.072, 8.589, 7.746], [4.584, 9.181, 5.846], [8.553, 0.485, 10.34], [0.288, 1.764, 13.904], [1.116, 0.447, 8.196], [4.965, 3.201, 11.936], [8.209, 4.13, 6.587], [3.106, 8.949, 5.168], [3.32, 5.612, 15.852], [2.532, 5.273, 12.656], [6.478, 2.121, 10.244], [7.262, 9.428, 11.944], [8.014, 2.541, 6.819], [8.266, 6.064, 8.488], [5.523, 8.85, 15.23], [0.682, 6.831, 7.363], [0.907, 7.991, 6.284], [10.159, 9.246, 11.372], [5.674, 9.612, 12.319], [1.533, 2.036, 8.181], [8.58, 9.497, 10.97], [8.243, 2.182, 8.391], [1.678, 4.857, 10.224], [2.145, 10.183, 7.203], [6.48, 2.259, 6.412], [1.192, 9.704, 11.069], [10.131, 0.107, 7.633], [10.202, 5.732, 6.707], [5.908, 1.597, 15.71], [7.892, 6.78, 5.994], [8.597, 5.654, 6.938], [3.987, 2.076, 7.221], [8.492, 9.428, 5.756], [9.389, 5.921, 10.738], [1.554, 4.336, 11.814], [3.677, 6.594, 9.84], [7.607, 4.796, 12.133], [5.31, 1.259, 6.852], [0.48, 10.253, 5.197], [3.787, 1.982, 9.814], [3.064, 2.584, 8.419], [1.2, 0.08, 9.739], [4.679, 8.248, 12.04], [2.675, 5.5, 9.054], [3.917, 8.039, 10.577], [9.078, 4.522, 11.492], [3.672, 10.103, 20.079], [5.725, 9.639, 18.367], [1.986, 8.928, 21.899], [9.242, 0.281, 17.916], [6.619, 6.274, 15.691], [1.875, 10.015, 18.148], [8.984, 8.928, 21.898], [3.699, 9.143, 18.164], [2.088, 6.349, 19.564], [3.736, 8.602, 23.712], [2.396, 7.778, 14.652], [3.323, 2.953, 16.272], [0.397, -0.04, 15.895], [1.981, 0.955, 21.698], [0.07, 3.907, 18.242], [0.27, 5.141, 20.019], [3.672, 5.186, 20.16], [5.485, 3.676, 21.898], [6.425, 2.344, 18.705], [8.986, 3.68, 21.901], [5.408, 6.139, 19.571], [0.593, 2.318, 19.41], [3.734, 0.909, 23.652], [0.234, 6.161, 23.662], [3.736, 10.041, 22.181], [2.473, 7.442, 17.594], [7.235, 6.16, 23.657], [1.986, 3.68, 21.896], [10.201, 8.038, 13.732], [7.453, -0.088, 20.037], [5.098, 7.361, 14.74], [5.217, 1.129, 19.538], [0.237, 3.35, 23.711], [8.674, 8.295, 18.334], [5.484, 7.455, 23.288], [0.234, 10.043, 22.182], [7.202, 4.07, 18.144], [7.233, 3.35, 23.713], [3.667, 2.263, 19.951], [0.234, 8.603, 23.711], [8.982, 0.956, 21.701], [0.196, -0.182, 20.044], [4.05, 1.182, 15.913], [2.002, 4.844, 18.063], [6.86, 8.366, 15.972], [9.211, 1.214, 19.592], [9.057, 6.579, 19.558], [8.984, 7.456, 23.288], [8.986, 6.207, 21.704], [3.736, 6.16, 23.66], [5.484, 2.204, 23.287], [5.482, 0.955, 21.701], [0.234, 0.91, 23.654], [2.153, 1.056, 19.602], [7.233, 8.601, 23.712], [0.363, 7.58, 19.303], [5.482, 6.203, 21.704], [3.892, 0.833, 17.885], [8.985, 2.204, 23.287], [1.984, 7.457, 23.292], [7.182, 4.98, 20.004], [0.663, 5.683, 15.422], [0.235, 4.795, 22.189], [5.486, 8.926, 21.896], [3.736, 4.793, 22.186], [7.235, 0.908, 23.658], [10.516, 9.28, 17.952], [7.235, 4.792, 22.186], [1.983, 6.207, 21.707], [1.985, 2.204, 23.284], [7.236, 10.042, 22.184], [3.734, 3.35, 23.712], [1.035, 9.261, 14.398], [1.897, 6.807, 16.074], [4.299, 9.506, 16.099], [0.363, 2.846, 16.581], [4.93, 4.562, 18.066], [1.561, 0.027, 12.437], [5.015, 0.453, 11.639], [5.52, 5.077, 13.975], [8.825, 2.974, 18.684], [8.388, 6.191, 14.908], [10.265, 1.576, 15.601], [6.266, 3.944, 12.887], [3.477, 4.382, 17.168], [7.196, 8.982, 18.987], [9.104, 5.353, 17.99], [2.857, 1.138, 14.242], [3.72, 6.165, 13.897], [0.214, 7.956, 16.294], [1.963, 2.731, 12.082], [7.023, 7.545, 19.984], [9.929, 6.893, 15.008], [6.569, 6.195, 17.651], [3.985, 7.555, 19.426]]}, "run_times": ["melt and quench of 2 cells with the learned potential PET-MAD, 64 runs (167 atoms): 2,068 to 11,118 s each on 4 vCPUs (AMD EPYC, Intel Xeon).", "r²SCAN relaxation, 128 runs (167 atoms): 99 to 1,210 s each on 16 vCPUs (AMD EPYC, Intel Xeon).", "HSE06 single point, 4 runs (167 atoms): 429 to 736 s each on 16 vCPUs (AMD EPYC)."]}